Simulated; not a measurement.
{"formula": "Ba2Ga6O11", "space_group": "Pnnm", "property": "relaxed structure and formation energy", "method": {"name": "r²SCAN", "program": "dft", "known_error": "On oxides and halides in our tests, it missed measured formation enthalpies by 0.07 eV per atom and volumes by 1% on average. Its competing phases and elements may have used any of our builds. Put on one zero, their energies agreed within 0.13 meV per atom in nine of ten, but about one magnetic run in fifty ended in another state."}, "notes": ["A learned potential took the relaxation's first steps, and DFT finished it. No distortion of lower symmetry was looked for, except any that an order of spins or orbitals brings, so the crystal may be unstable against one.", "The hull is built from a list of measured and predicted phases of these elements, in the same method. Most of those were relaxed by a learned potential and then loosely by DFT, which in a few left the potential's cell as it was.", "A label such as Ba1 counts that element's sites, in the structure's order.", "The formation energy is relative to bcc Ba, α-Ga and O₂ molecules.", "Our list of phases has no other structure of this formula, so none was compared.", "The relaxed crystal is itself among the listed phases, one from the Materials Project.", "The gap in r²SCAN is typically 20 to 30% too narrow, by our tests."], "values": {"formation_energy_eV_per_atom": -2.368, "energy_above_hull_meV_per_atom": 0, "cohesive_energy_eV_per_atom": 5.12, "band_gap_eV": 3.49, "gap_is_direct": false, "least_direct_gap_eV": 3.55, "density_g_per_cm3": 5.59, "volume_Å3_per_atom": 13.58, "magnetic_order": "none", "dimensions_of_bonding": 3, "is_polar": false, "nearest_neighbours_Å": {"Ga–O": 1.82, "Ba–O": 2.63}, "neighbours": {"Ba1": "10 O at 2.73 to 3.31 Å", "Ba2": "7 O at 2.63 to 3.11 Å [2 more O at 3.46 Å]", "Ga1 and Ga3": "6 O at 1.97 to 2.09 Å [GaO₆ octahedron, angles 83 to 96°]", "Ga2": "6 O (2 at 1.95 and 4 at 1.99 Å) [GaO₆ octahedron, angles 84 to 96°]", "Ga4 and Ga5": "4 O at 1.82 to 1.88 Å [GaO₄ tetrahedron, angles 101 to 118°]", "O1": "2 Ga at 1.85 Å (156° apart) and 3 Ba (1 at 2.70, 1 at 3.11 and 1 at 3.31 Å)", "O2, O6 and O7": "3 Ga at 1.82 to 2.09 Å and 1 Ba at 2.75 to 2.97 Å", "O3": "3 Ga (1 at 1.95 and 2 at 1.99 Å) and 1 Ba at 2.63 Å", "O4": "2 Ga at 1.82 and 1.84 Å (138° apart) and 2 Ba at 2.83 and 3.17 Å", "O5": "2 Ga at 1.84 and 1.85 Å (118° apart) and 2 Ba at 2.73 and 2.81 Å"}, "shortest_distances_of_other_pairs_Å": {"Ga–Ga": 2.93, "Ba–Ga": 3.46}, "lowest_mixture_of_other_formulas": [{"formula": "BaGa4O7", "space_group": "P6_3/m", "share_of_atoms": 0.632, "formation_energy_eV_per_atom": -2.316, "structure_is_by_analogy": true}, {"formula": "BaGa2O4", "space_group": "Cmc2_1", "share_of_atoms": 0.368, "formation_energy_eV_per_atom": -2.454, "structure_is_by_analogy": true}], "energy_above_that_mixture_meV_per_atom": -1}, "structure": {"cell": {"a": 5.096, "b": 22.998, "c": 8.805}, "sites": [["Ba", "4g", 0.0335, 0.155, 0], ["Ba", "4g", 0.3936, 0.6402, 0], ["Ga", "2a", 0, 0, 0], ["Ga", "2c", 0, 0.5, 0], ["Ga", "4e", 0, 0, 0.3328], ["Ga", "8h", 0.0103, 0.4272, 0.3207], ["Ga", "8h", 0.1137, 0.2868, 0.2058], ["O", "4g", 0.0605, 0.2989, 0], ["O", "4g", 0.3275, 0.0546, 0], ["O", "4g", 0.3279, 0.456, 0], ["O", "8h", 0.0063, 0.6529, 0.3208], ["O", "8h", 0.0278, 0.7835, 0.2632], ["O", "8h", 0.1442, 0.951, 0.1633], ["O", "8h", 0.1777, 0.548, 0.1576]], "relaxed_in": "r²SCAN", "before_relaxation": {"source": "a calculated one from the Materials Project", "space_group": "Pnnm", "cell": {"a": 5.161, "b": 23.223, "c": 8.932}, "sites": [["Ba", "4g", 0.0264, 0.1552, 0], ["Ba", "4g", 0.3977, 0.6407, 0], ["Ga", "2a", 0, 0, 0], ["Ga", "2c", 0, 0.5, 0], ["Ga", "4e", 0, 0, 0.333], ["Ga", "8h", 0.0055, 0.4268, 0.3206], ["Ga", "8h", 0.1111, 0.2865, 0.2061], ["O", "4g", 0.0497, 0.2977, 0], ["O", "4g", 0.3205, 0.0562, 0], ["O", "4g", 0.3263, 0.456, 0], ["O", "8h", 0.0075, 0.6537, 0.3235], ["O", "8h", 0.0292, 0.7843, 0.2642], ["O", "8h", 0.1502, 0.9516, 0.1635], ["O", "8h", 0.1797, 0.5492, 0.1565]]}}, "notes_on_the_results": {"notes": ["Through its 10 O, Ba1 shares a face with 1 Ga, edges with 2 Ba and 8 Ga, and corners with 4 Ba and 4 Ga. Through its 7 O, Ba2 shares edges with 5 Ga, and corners with 6 Ba and 7 Ga. Through its 4 to 6 O, each Ga shares faces with 0 to 2 Ba, edges with 0 to 3 Ba and 0 to 4 Ga, and corners with 0 to 3 Ba and 4 to 8 Ga (Ga–O–Ga 114 to 156°).", "No moments survive from a start with parallel spins.", "The band gap is indirect, from a point near k = (0.17, 0, 0.5) to Γ. The least direct gap lies at Γ. Here k is in the reciprocal axes of the conventional cell."]}, "run_times": {"relaxation_and_ground_state": ["The learned potential PET-MAD, first guess at the structure, which DFT may not use (76 atoms): 21 s on 4 vCPUs (AMD EPYC).", "r²SCAN single point (76 atoms, 15 k-points, spin-polarised): 69 s on 4 vCPUs (Intel Xeon 6975P-C).", "r²SCAN single point (76 atoms, 48 k-points): 4 s on one H100 GPU.", "r²SCAN relaxation (76 atoms, 15 k-points, 5 steps): 85 s on 4 vCPUs (Intel Xeon Platinum 8488C).", "r²SCAN single point with band energies (76 atoms, 15 k-points, bands at 37 k-points): 49 s on 16 vCPUs (AMD EPYC).", "r²SCAN single point with band energies (76 atoms, 15 k-points, bands at 11 k-points): 4 s on one H100 GPU.", "Together these used 25 vCPU-minutes and 8 s of an H100."]}}